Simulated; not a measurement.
{"formula": "InCrO4F", "space_group": "C2/m", "property": "infrared spectrum", "method": {"name": "r²SCAN, from the harmonic vibrations at Γ and the Born charges", "program": "dft", "known_error": "In our tests of r²SCAN on 200 measured infrared and Raman lines of 41 crystals, half of the frequencies were within 1.6% and nine in ten within 7%, soft ones worst, but no intensity was compared with a measurement."}, "notes": ["By symmetry, the optical modes are 13Ag + 8Bg, seen in Raman spectra alone; and 7Au + 11Bu, seen in infrared spectra alone.", "Only a few kinds of bond are examined in naming a mode's motion, so it may also stretch others.", "The lines are at their harmonic, transverse frequencies, and a negative one is imaginary. Stability away from Γ wasn't calculated. Intensities are areas, averaged over directions and for a mole of the formula as it's written. A relative one has the largest as 100, and is null where symmetry forbids the line. Brackets give the direction of the field that is absorbed. Only the main shares of the kinetic energy are given.", "The remaining notes are on the crystal's structure and ground state.", "In a chromate or an alkali metal's vanadate, the gap in r²SCAN can be too wide, as four were by 15 to 23% in our tests."], "caution": "Some of these results are doubtful; see the notes after them.", "structure": {"cell": {"a": 8.607, "b": 6.9, "c": 8.431, "beta": 119.31}, "sites": [["In", "4i", 0.1744, 0, 0.2082], ["Cr", "4i", 0.3528, 0, 0.6885], ["O", "4i", 0.1998, 0, 0.4724], ["O", "4i", 0.4515, 0, 0.2982], ["O", "8j", 0.1703, 0.3081, 0.2114], ["F", "4i", 0.1065, 0, 0.9325]], "relaxed_in": "r²SCAN", "starting_structure": "a calculated one from the Alexandria database"}, "values": {"infrared_active_lines": 18, "strongest_line_cm-1": null, "as_calculated_for_the_unstable_structure": {"strongest_line_cm-1": 944, "its_intensity_km_per_mol": 1393, "total_intensity_km_per_mol": 4511, "highest_polar_longitudinal_frequency_cm-1": 1044, "lines": [{"frequency_cm-1": -39, "symmetry": "Bg", "relative_intensity": null, "raman_active": true, "kinetic_energy": "O 75%", "motion": "turns CrO₄ groups"}, {"frequency_cm-1": 38, "symmetry": "Au (∥ b)", "relative_intensity": 0, "raman_active": false, "kinetic_energy": "O 88%", "motion": "turns CrO₄ groups"}, {"frequency_cm-1": 60, "symmetry": "Bg", "relative_intensity": null, "raman_active": true, "kinetic_energy": "O 68%, In 19%", "motion": "turns CrO₄ groups"}, {"frequency_cm-1": 60, "symmetry": "Ag", "relative_intensity": null, "raman_active": true, "kinetic_energy": "In 40%, O 36%, Cr 20%"}, {"frequency_cm-1": 87, "symmetry": "Bg", "relative_intensity": null, "raman_active": true, "kinetic_energy": "O 45%, In 36%, Cr 16%"}, {"frequency_cm-1": 108, "symmetry": "Bu (⊥ b)", "relative_intensity": 2, "raman_active": false, "kinetic_energy": "O 75%, In 15%", "motion": "turns CrO₄ groups"}, {"frequency_cm-1": 118, "symmetry": "Ag", "relative_intensity": null, "raman_active": true, "kinetic_energy": "O 63%, Cr 27%", "motion": "shifts CrO₄ groups"}, {"frequency_cm-1": 146, "symmetry": "Bg", "relative_intensity": null, "raman_active": true, "kinetic_energy": "F 82%"}, {"frequency_cm-1": 147, "symmetry": "Ag", "relative_intensity": null, "raman_active": true, "kinetic_energy": "In 52%, O 29%"}, {"frequency_cm-1": 149, "symmetry": "Au (∥ b)", "relative_intensity": 9, "raman_active": false, "kinetic_energy": "O 60%, In 25%"}, {"frequency_cm-1": 171, "symmetry": "Bu (⊥ b)", "relative_intensity": 8, "raman_active": false, "kinetic_energy": "In 42%, O 38%, Cr 18%"}, {"frequency_cm-1": 180, "symmetry": "Au (∥ b)", "relative_intensity": 3, "raman_active": false, "kinetic_energy": "F 72%, O 24%"}, {"frequency_cm-1": 183, "symmetry": "Ag", "relative_intensity": null, "raman_active": true, "kinetic_energy": "In 43%, O 38%"}, {"frequency_cm-1": 223, "symmetry": "Bu (⊥ b)", "relative_intensity": 4, "raman_active": false, "kinetic_energy": "O 53%, In 21%, Cr 18%"}, {"frequency_cm-1": 252, "symmetry": "Ag", "relative_intensity": null, "raman_active": true, "kinetic_energy": "O 44%, In 34%, Cr 16%"}, {"frequency_cm-1": 320, "symmetry": "Au (∥ b)", "relative_intensity": 12, "raman_active": false, "kinetic_energy": "O 77%, In 21%"}, {"frequency_cm-1": 322, "symmetry": "Bg", "relative_intensity": null, "raman_active": true, "kinetic_energy": "O 63%, In 21%", "motion": "stretches In–O"}, {"frequency_cm-1": 336, "symmetry": "Au (∥ b)", "relative_intensity": 1, "raman_active": false, "kinetic_energy": "O 89%", "motion": "bends CrO₄ groups"}, {"frequency_cm-1": 342, "symmetry": "Bg", "relative_intensity": null, "raman_active": true, "kinetic_energy": "O 91%", "motion": "bends CrO₄ groups"}, {"frequency_cm-1": 344, "symmetry": "Bu (⊥ b)", "relative_intensity": 2, "raman_active": false, "kinetic_energy": "O 78%", "motion": "bends CrO₄ groups"}, {"frequency_cm-1": 356, "symmetry": "Ag", "relative_intensity": null, "raman_active": true, "kinetic_energy": "F 82%", "motion": "stretches In–F"}, {"frequency_cm-1": 363, "symmetry": "Ag", "relative_intensity": null, "raman_active": true, "kinetic_energy": "O 91%", "motion": "bends CrO₄ groups"}, {"frequency_cm-1": 368, "symmetry": "Bu (⊥ b)", "relative_intensity": 8, "raman_active": false, "kinetic_energy": "F 69%", "motion": "stretches In–F"}, {"frequency_cm-1": 376, "symmetry": "Au (∥ b)", "relative_intensity": 0, "raman_active": false, "kinetic_energy": "O 68%, Cr 30%", "motion": "bends CrO₄ groups"}, {"frequency_cm-1": 386, "symmetry": "Bg", "relative_intensity": null, "raman_active": true, "kinetic_energy": "O 78%, Cr 21%", "motion": "bends CrO₄ groups"}, {"frequency_cm-1": 406, "symmetry": "Bu (⊥ b)", "relative_intensity": 14, "raman_active": false, "kinetic_energy": "F 61%, O 28%", "motion": "stretches In–F"}, {"frequency_cm-1": 407, "symmetry": "Ag", "relative_intensity": null, "raman_active": true, "kinetic_energy": "O 72%", "motion": "bends CrO₄ groups"}, {"frequency_cm-1": 430, "symmetry": "Bu (⊥ b)", "relative_intensity": 5, "raman_active": false, "kinetic_energy": "O 64%, Cr 19%", "motion": "bends CrO₄ groups"}, {"frequency_cm-1": 433, "symmetry": "Ag", "relative_intensity": null, "raman_active": true, "kinetic_energy": "O 53%, F 25%", "motion": "bends CrO₄ groups"}, {"frequency_cm-1": 447, "symmetry": "Bu (⊥ b)", "relative_intensity": 8, "raman_active": false, "kinetic_energy": "O 60%, Cr 21%, F 18%", "motion": "bends CrO₄ groups"}, {"frequency_cm-1": 451, "symmetry": "Ag", "relative_intensity": null, "raman_active": true, "kinetic_energy": "F 59%, O 27%", "motion": "stretches In–F"}, {"frequency_cm-1": 901, "symmetry": "Ag", "relative_intensity": null, "raman_active": true, "kinetic_energy": "O 67%, Cr 33%", "motion": "stretches Cr–O antisymmetrically"}, {"frequency_cm-1": 906, "symmetry": "Bu (⊥ b)", "relative_intensity": 85, "raman_active": false, "kinetic_energy": "O 69%, Cr 31%", "motion": "stretches Cr–O antisymmetrically"}, {"frequency_cm-1": 920, "symmetry": "Ag", "relative_intensity": null, "raman_active": true, "kinetic_energy": "O 69%, Cr 31%", "motion": "stretches Cr–O antisymmetrically"}, {"frequency_cm-1": 940, "symmetry": "Bg", "relative_intensity": null, "raman_active": true, "kinetic_energy": "O 68%, Cr 32%", "motion": "stretches Cr–O antisymmetrically"}, {"frequency_cm-1": 944, "symmetry": "Au (∥ b)", "relative_intensity": 100, "raman_active": false, "kinetic_energy": "O 68%, Cr 32%", "motion": "stretches Cr–O antisymmetrically"}, {"frequency_cm-1": 952, "symmetry": "Bu (⊥ b)", "relative_intensity": 28, "raman_active": false, "kinetic_energy": "O 87%", "motion": "stretches Cr–O"}, {"frequency_cm-1": 980, "symmetry": "Ag", "relative_intensity": null, "raman_active": true, "kinetic_energy": "O 98%", "motion": "stretches Cr–O symmetrically"}, {"frequency_cm-1": 991, "symmetry": "Bu (⊥ b)", "relative_intensity": 33, "raman_active": false, "kinetic_energy": "O 83%, Cr 16%", "motion": "stretches Cr–O"}]}}, "ground_state": {"method": "r²SCAN", "program": "dft", "energy_above_hull_meV_per_atom": 0, "magnetic_order": "none"}, "notes_on_the_results": {"notes": ["The second strongest line, at 906 cm⁻¹, is 85% as strong as the strongest, so a small error could make them change places. No line or strength counts as a value, since the structure is unstable.", "The Born charges, as means over directions and each element's atoms, are 4.09 for In, 3.31 for Cr, −1.53 for O and −1.28 for F. A line's dipole needn't follow from the mean Born charges, since their principal values run from −3.79 to −0.47 for O and from −1.94 to −0.92 for F.", "An imaginary frequency means that in r²SCAN the crystal would distort along that vibration. Moving the atoms along the vibration at 39i cm⁻¹ would lower the space group to P-1."]}, "run_times": {"this_property": ["r²SCAN DFPT Γ-point phonons, permittivity and Born charges with their ground state (14 atoms, 80 k-points, further k-points of its own for the field's response): 42 s on 16 vCPUs (AMD EPYC)."]}}